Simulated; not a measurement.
{"formula": "Li3GdAs2", "space_group": "P-3m1", "property": "Mössbauer parameters", "of": {"nucleus": "155Gd"}, "method": {"name": "r²SCAN", "program": "dft", "known_error": "In our tests its isomer shifts missed 17 measured ones by 0.02 mm/s on average, of a range of 0.7."}, "notes": ["The parameters are for atoms at rest. Velocities are for the γ ray of 86.5 keV. The coupling is eQVzz, for the ground level's tabulated quadrupole moment Q of +1270 mb (Stone, IAEA, INDC(NDS)-0833, 2021).", "The isomer shift is against a source in SmPd₃, from the density at the nucleus by a straight line that is fitted to the measured shifts of 17 sites. Thirteen of those sites are in closely related silicides, and none is in an oxide. In our tests on three metals, Vzz was 0.4 to 1.6 times the measured one.", "Spin–orbit coupling is left out, which can move the gradients at and beside Gd. In our tests it moved some heavy elements' by next to nothing, and Bi's in Bi₂Se₃ by over half.", "The gradients are those of the magnetic state, whose order, uneven filling of the orbitals or slight distortion can give a site a gradient or an asymmetry that the structure's symmetry forbids.", "The remaining notes are on the crystal's structure and ground state.", "r²SCAN can choose the wrong magnetic order, or give one to a crystal that really has none."], "caution": "The crystal's structure or ground state is in some doubt; see the notes after the results.", "structure": {"cell": {"a": 4.244, "c": 6.829}, "sites": [["Li", "1a", 0, 0, 0], ["Li", "2d", "1/3", "2/3", 0.1453], ["Gd", "1b", 0, 0, 0.5], ["As", "2d", "1/3", "2/3", 0.7528]], "relaxed_in": "r²SCAN", "starting_structure": "a calculated one, made by putting other elements into a structure from the Materials Project or the Crystallography Open Database and relaxing it with the learned potential PET-OMat"}, "values": {"sites": {"Gd": {"isomer_shift_mm_per_s": 0.54, "quadrupole_coupling_mm_per_s": -0.89, "Vzz_1e21_V_per_m2": -2.01, "asymmetry": 0, "Vzz_axis": "along c"}}}, "ground_state": {"method": "r²SCAN", "program": "dft", "energy_above_hull_meV_per_atom": 0, "magnetic_order": "antiferromagnetic", "kind_of_order_is_decided_in_this_method": false}, "notes_on_the_results": {"notes": ["No hyperfine field is given, since in our tests at Eu and Gd its contact part was 3 to 8 times the whole measured field.", "The remaining notes are on the crystal's structure and ground state.", "The magnetic order is undecided, since the lowest states are too close to rank with confidence.", "The gap depends on the order: in r²SCAN and on the same k-points, another state, with a net moment of 7.0 μB per formula unit, has a gap that is 0.32 eV narrower.", "In r²SCAN, a gap as narrow as this crystal's is often half the real one, or less."]}, "run_times": {"this_property": ["r²SCAN single point with electric field gradients (12 atoms, 225 k-points, spin-polarised): 39 s on 4 vCPUs (Intel Xeon)."]}}